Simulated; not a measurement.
{"formula": "Ag2InGaSe4", "space_group": "I-4", "property": "point defect", "of": {"defect": "In vacancy"}, "method": {"name": "r²SCAN+rVV10 supercell at one k-point, searched from several starting structures in PBEsol, corrected for its size, and set against HSE06's band edges", "program": "VASP 6.6.1, with our DFT code for the band edges and the permittivity, and pydefect 0.10.1 for the correction"}, "notes": ["Charges from +3 to −3 were calculated, in a supercell of 48 atoms whose images lie 11.1 Å apart. There, at one mean-value k-point, away from Γ, VASP relaxed 46 defect structures with PBEsol, and then, with r²SCAN+rVV10, the best at each charge that the defect held. A relaxation stops, often at its first step in the second functional, once it is predicted to gain under 4 meV more in the first or 8 meV in the second, and that gain is counted. One that runs out of steps may have up to 50 meV left. The size correction (after Kumagai and Oba) uses a static permittivity of 10.7 to 11.0 by axis.", "The remaining notes are on the crystal's structure and ground state.", "r²SCAN+rVV10 puts Cu's and Ag's filled d levels too high, so such a compound's gap is typically 0.6 to 1.1 eV too narrow, and can close."], "caution": "Some of these results are doubtful; see the notes after them.", "values": {"host_band_gap_eV": 1.18, "stable_charges": [2, 0, -1, -2, -3], "further_charges_may_be_stable": true, "transition_levels": [{"charges": "+2/0", "above_valence_band_eV": null, "below_conduction_band_eV": null}, {"charges": "0/-1", "above_valence_band_eV": null, "below_conduction_band_eV": null}, {"charges": "-1/-2", "above_valence_band_eV": null, "below_conduction_band_eV": null}, {"charges": "-2/-3", "above_valence_band_eV": 1.13, "below_conduction_band_eV": 0.05}], "formation_energy_with_fermi_level_at_valence_band_top_eV": {"+3": 2.31, "+2": 2.05, "+1": 2.14, "0": null, "-1": null, "-2": 3.23, "-3": 4.36}, "formation_energy_with_fermi_level_in_mid_gap_eV": null, "growth_for_these_energies": {"favours_the_defect": "most", "chemical_potentials_from_elements_at_0_K_eV": {"In": -1.73}, "in_equilibrium_with": ["solid AgInSe₂ from the Materials Project", "solid AgSe₂ (structure by analogy)"]}, "opposite_growth": {"chemical_potentials_from_elements_at_0_K_eV": {"In": -0.83}, "in_equilibrium_with": ["elemental Ag", "solid AgGaSe₂ from the Materials Project", "solid AgInSe₂ from the Materials Project", "solid InGaSe₃ from the Materials Project"], "adds_to_formation_energy_eV": 0.91}, "unpaired_electrons": {"+2": 1, "0": 1, "-1": 0, "-2": 1, "-3": 0}}, "structure": {"cell": {"a": 6.048, "c": 11.377}, "sites": [["Ag", "2a", 0, 0, 0], ["Ag", "2c", 0, 0.5, 0.25], ["In", "2b", 0, 0, 0.5], ["Ga", "2d", 0, 0.5, 0.75], ["Se", "8g", 0.2316, 0.2643, 0.6312]], "relaxed_in": "r²SCAN+rVV10", "starting_structure": "a calculated one from the Materials Project"}, "ground_state": {"method": "r²SCAN+rVV10", "program": "our DFT code", "energy_above_hull_meV_per_atom": 1, "magnetic_order": "none"}, "notes_on_the_results": {"notes": ["Aligned by the mean electrostatic potential, HSE06's valence-band top lies 0.35 eV below r²SCAN+rVV10's, and its conduction-band bottom 0.25 eV above r²SCAN+rVV10's, whose gap is 0.58 eV with the supercell's settings. Unless it is said below, a deep level stays put while those edges move, so its depth changes by that edge's shift.", "It isn't clear whether one of its orbitals shifts with a band edge from r²SCAN to HSE06, which leaves its donor level, its acceptor level and its level (−1/−2) unsettled.", "At a charge of −3, its 4 nearest Se (at first 2.60 Å away) move about 0.35 Å inwards. At a charge of −2, with one unpaired electron and 44% of the atoms' spin on four Se, its 4 nearest Se (at first 2.60 Å away) move about 0.35 Å inwards. At a charge of −1, its 4 nearest Se (at first 2.60 Å away) move by 0.2 to 0.4 Å inwards. At a charge of 0, with one unpaired electron and 43% of the atoms' spin on two Se, its 4 nearest Se (at first 2.60 Å away) move by 0.3 to 0.7 Å inwards, and two Se have formed a bond of 2.43 Å. At a charge of +2, with one unpaired electron and 71% of the atoms' spin on four Se, one Se atom nearby moves 2.9 Å, into the empty site, and then has 3 Se at 2.48 to 2.58 Å.", "At a charge of −2 the defect can capture a hole from the valence-band top, which frees 0.67 eV. Its luminescence isn't settled, since its level (−1/−2) turns on whether one of its orbitals moves with a band edge, which is in doubt, so these numbers are only for information. The atoms then move, by 5.7 amu^½ Å in mass-weighted distance, and give 0.05 eV to phonons, so the emission peaks at 0.62 eV. Of that relaxation, 0.04 eV is the correction for the cell's size, mostly for the ions' polarisation beyond it. The motion and its forces are only those within the cell. They relax too little within the cell for the phonons' energy to be told from noise, but by a classical estimate the band is 0.12 eV wide at half its height at 300 K. As it came, that energy is 28 meV, for a Huang–Rhys factor of 1.8, which is only for information. The two states' parabolas cross 2.0 eV up, which is the classical barrier to capture without light. Any error in HSE06's gap passes into these energies.", "At a charge of 0 and −1 at least one starting structure didn't settle, or rearranged the whole cell, and is left out. At a charge of −1 or above, the vacancy's holes can bond the anions around it in many ways. So further starting structures brought those anions together, or moved one towards the empty site. The most promising new structures, if any, were also relaxed in r²SCAN+rVV10, and count where it finds them clearly lower. A still lower one isn't ruled out. That near the conduction-band bottom, and at so high a charge, (−2/−3) may not lie in the gap at all, given the error of the correction for the cell's size.", "With the Fermi level at the conduction-band bottom, Ag on In's site and a distant vacancy of Ag together cost 0.9 eV less, so there this vacancy may turn into such a pair.", "These numbers aren't settled, and are only for information. With the Fermi level at the valence-band top, the formation energy came out at 2.21 eV at a charge of 0 and 2.56 eV at −1. Counted from the valence-band top, the runs put the level (+2/0) at 0.08 eV, the level (0/−1) at 0.35 eV and the level (−1/−2) at 0.67 eV. In mid-gap the formation energy came out at 1.97 eV.", "At a charge of +3, where it isn't stable, the last carriers may be the band's own, which only so small a cell holds near the defect. The size correction reaches 2.2 eV, so the energy at a charge of −3 is less sure. The level (−2/−3) lies inside r²SCAN's own conduction band, and would leave the gap if it moved with that edge to HSE06's. The depth of the level (−2/−3) is nearly all the valence-band top's move to HSE06's and the size correction, so it may in truth be shallow. At a charge of +2 it has in effect become Se on In's site beside a vacancy of Se. No barrier to that change was calculated, so a plain vacancy may persist, with other levels. Only the nearest neighbours are listed, so longer bonds may be left out."], "on_the_method": {"known_error": "This sort of defect wasn't checked systematically, but donors' levels deeper than 0.1 eV were 0.4 eV from measured ones on average, and anion vacancies' 0.6 eV; formation energies were 0.5 eV off for Schottky and Frenkel pairs, nearly all in halides, and a like calculation of neutral oxygen vacancies was 0.8 eV off."}}, "run_times": {"this_property": ["Our DFT code, r²SCAN single point, 2 runs (8 atoms): 7 s (4×4×4 k-mesh) and 19 s (200 k-points) on 4 vCPUs (AMD EPYC).", "Our DFT code, r²SCAN single point with band energies, 2 runs (8 atoms, 5×5×5 k-mesh): 12 s (bands at 3 k-points) and 23 s (bands at 97 k-points) on 4 vCPUs (AMD EPYC).", "Our DFT code, HSE06 single point (8 atoms, 75 k-points): 30 s on 16 vCPUs (AMD EPYC).", "Our DFT code, r²SCAN single point with band energies (8 atoms, 5×5×5 k-mesh, bands at 4 k-points): 10 s on 4 vCPUs (AMD EPYC).", "Our DFT code, r²SCAN DFPT Γ-point phonons, permittivity and Born charges with their ground state (8 atoms, 200 k-points, further k-points of its own for the field's response): 5.1 min on 4 vCPUs (Intel Xeon 6975P-C).", "pydefect, finite-size charge corrections, 56 runs: 1 to 4 s each on 4 vCPUs, summing to 1.7 min.", "Its runs, timed or not, include those on the perfect crystal, and any on an element, but not those behind its hull of competing phases."]}}